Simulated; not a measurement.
{"formula": "Ti2Co3", "space_group": "I4/mmm", "property": "orbital make-up of the electronic states", "method": {"name": "r²SCAN, with Löwdin's projections of the states", "program": "our DFT code", "known_error": "In our tests on 61 crystals, our DFT code and VASP agreed within 0.05 eV on a centre and 1 point on a share nine times in ten, but another choice of orbitals often changes a share by 10 to 60% of itself, and typically moves a centre by 0.1 eV, or by 0.3 for an early metal's d and 0.7 for a metal's p."}, "notes": ["Our DFT code projects the states on free atoms' orbitals, made orthogonal by Löwdin's method, and our own script averages over energy, so counts and shares are approximate.", "A shell's centre is the mean energy of the middle 80% of its filled states, over all its element's atoms, and its marks are the means around their 10% and 90% points. Its count includes its share of the bonds, so a formally empty shell has one too.", "Energies are from the Fermi level, and states are counted down to −12 eV, or −17 for Ti 3d. A shell may have gaps between its marks, so its centre is a mean and needn't be a level. Weight in a distant band can pull a mark far out, and the centre too.", "Densities of states are of both spins, and are converged to about 5%, except beside narrow peaks and in dips. Those at the Fermi level are averaged over about 0.1 eV, so beside a steep edge they take in its tail.", "The rest of the states lies in shells that aren't named, such as most elements' outer s, or in no orbital, as between the atoms. Most metals' empty p shells aren't projected on, so their neighbours' counts and shares take in part of that weight.", "The remaining notes are on the crystal's structure and ground state.", "r²SCAN puts the magnetic metals Cr, Fe and Co too low in energy beside many of their compounds, so one that has been made can seem unstable, most of all where that element is among its competing phases.", "r²SCAN can give a metal moments that are too large, or that the real one lacks, and can choose the wrong order."], "structure": {"cell": {"a": 2.984, "c": 14.466}, "sites": [["Ti", "4e", 0, 0, 0.3963], ["Co", "2a", 0, 0, 0], ["Co", "4e", 0, 0, 0.2024]], "relaxed_in": "r²SCAN", "starting_structure": "a calculated one from the Open Quantum Materials Database"}, "values": {"filled_shells": {"Ti 3d": {"electrons_per_atom": 3.0, "centre_eV": -2.37, "lower_mark_eV": -4.3, "upper_mark_eV": -0.6}, "Co 3d": {"electrons_per_atom": 7.8, "centre_eV": -2.68, "lower_mark_eV": -4.2, "upper_mark_eV": -1.3}}, "states_at_the_fermi_level_per_eV_per_atom": 0.59, "mean_states_per_eV_per_atom_in_ranges_from_the_fermi_level": {"−1.5 to 0 eV": 0.72, "−0.3 to 0 eV": 0.51, "0 to 0.3 eV": 0.7, "0 to 1.5 eV": 1.15}, "shares_at_the_fermi_level_percent": {"Co 3d": 41, "Ti 3d": 41, "the rest": 18}, "states_at_the_fermi_level_per_eV_per_atom_of_its_element": {"Ti 3d": 0.6, "Co 3d": 0.41}}, "ground_state": {"method": "r²SCAN", "program": "our DFT code", "energy_above_hull_meV_per_atom": 14, "magnetic_order": "ferromagnetic"}, "notes_on_the_results": {"notes": ["Within 1.5 eV of the Fermi level the density of states, per eV and atom and averaged over about 0.1 eV, is highest (2.06) at +1.35 eV. Within 1.5 eV of the Fermi level it is lowest (0.48) at −0.25 eV.", "The remaining notes are on the crystal's structure and ground state.", "The crystal's relaxation began in space group Cmcm with 10 atoms in the primitive cell, and ended within 0.03 Å of the higher symmetry of space group I4/mmm."]}, "run_times": {"this_property": ["Our DFT code, r²SCAN single point with density of states (10 atoms, 9×9×9 k-mesh, 16×16×16 k-mesh for the density of states, spin-polarised): 2.4 min on 16 vCPUs (Intel Xeon)."]}}